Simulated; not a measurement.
{"formula": "Ag2S3", "space_group": "Fdd2", "property": "second-order optical susceptibility", "method": {"name": "r²SCAN perturbation theory to third order, for the electrons at low frequency with the ions held, on the structure from r²SCAN+rVV10", "program": "The DFT code, with our own scripts for the figures over directions", "known_error": "In our tests on CdTe, ZnGeP₂, GaAs and ZnO, whose gaps in r²SCAN are under 1.5 eV, the largest entries were 1.2, 1.2, 1.35 and 3.2 times those measured with infrared light (ZnO's by Zu et al., arXiv:2304.14532), and a smaller entry was far rougher."}, "notes": ["The response has local fields but no excitons, and keeps r²SCAN's own gap, which is about 1.0 eV on its k-mesh, though a mesh can miss the band edges.", "d is half of χ⁽²⁾, in Voigt's notation with x, y and z along a, b and c. Symmetry, and Kleinman's at low frequency, gives the entries that aren't listed, and all change sign in the inverted crystal.", "A powder's d is Kurtz and Perry's root mean square over orientations, which ignores phase matching. The largest d is a size, without its sign.", "The remaining notes are on the crystal's structure and ground state.", "r²SCAN+rVV10 puts Cu's and Ag's filled d levels too high, so such a compound's gap is typically 0.6 to 1.1 eV too narrow, and can close."], "values": {"powder_d_pm_per_V": 27.6, "largest_d_with_pump_and_harmonic_polarised_alike_pm_per_V": 48.8, "light_polarised_for_that_d": "at θ = 50° from z and φ = 0° from x", "d_pm_per_V": {"d31": 38.3, "d33": 20.8, "d32": -5.21}, "refractive_indices_for_light_polarised": {"along a": 2.978, "along b": 2.584, "along c": 2.398}, "miller_ratio_pm_per_V": 0.122}, "structure": {"cell": {"a": 12.162, "b": 16.744, "c": 4.385}, "sites": [["Ag", "16b", 0.049, 0.2071, 0], ["S", "8a", 0, 0, 0.3305], ["S", "16b", 0.1077, 0.0624, 0.0461]], "relaxed_in": "r²SCAN+rVV10", "starting_structure": "a calculated one from the Alexandria database"}, "ground_state": {"method": "r²SCAN+rVV10", "program": "dft", "energy_above_hull_meV_per_atom": 113, "magnetic_order": "none"}, "notes_on_the_results": {"notes": ["Miller's ratio is the powder's d over the cube of the mean linear susceptibility. The run bounds its own numerical error at 0.05 pm/V in an entry of d."]}, "run_times": {"this_property": ["r²SCAN DFPT Raman tensors and χ⁽²⁾ with their ground state (10 atoms, 81 k-points, 375-point k-mesh for the density and further k-points of its own for the field's response): 4.3 min on 16 vCPUs (AMD EPYC)."]}}